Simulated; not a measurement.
{"title": "Selective deposition: a molecule's loss from a full layer of aniline on amorphous TiO₂ with 4.1 OH per nm², by H₂ [hydrogen]", "notation": "A star marks what is bound to the surface. Where an atom or a bond is called the face's, it may be the layer's.", "scope": "Only a few sorts of loss were searched, and “the by-product” is whatever leaves the layer. No other isomer of what leaves was searched.", "series": [{"series": "Selective deposition: a molecule's loss from a layer of aniline on each surface, by H₂ [hydrogen]", "what_changes": "the surface"}, {"series": "Selective deposition: a molecule's loss from a layer of each inhibitor on amorphous TiO₂ with 4.1 OH per nm², by H₂ [hydrogen]", "what_changes": "the inhibitor"}, {"series": "Selective deposition: a molecule's loss from a layer of aniline on amorphous TiO₂ with 4.1 OH per nm², by each co-reactant", "what_changes": "the co-reactant"}], "method": {"slab": "The slab is a free film of fixed area, which a learned potential quenched from the melt and r²SCAN+rVV10 relaxed. Its lower part is held, and its back is bare. r²SCAN+rVV10 chose the places of three split water molecules on top, and found none of the potential's annealed forms lower. It carries a layer of C₆H₆N from aniline, held by N–Ti bonds, in place of some of the face's OH (aniline + OH* → C₆H₆N* + H₂O), with 4 in the cell, or 2.7 per nm². Learned potentials proposed that packing, and it's full by our own criterion. For each sort of loss up to three molecules were tried, from the half that the potential finds better held (or the nearest pairs, for a disulfide), and the easiest is given. A weaker one may go sooner, and the last ones later. For this record DFT relaxed all but the 47 held atoms of the slab's 161 (Ti₃₆C₂₄H₂₆N₄O₇₁), in a periodic cell of 13.00 by 13.00 Å at 120° (1.46 nm²) that is 30 Å high.", "dft": "Plane-wave PAW DFT, with a cutoff of 540 eV (around which the plane waves fade out), the Γ point alone, Gaussian smearing of 0.01 eV and a dipole correction. Each gas is one molecule in a box, at the same cutoff. Structures were converged on r²SCAN+rVV10's own forces, to 0.03 eV/Å unless a doubt says otherwise, by our optimiser, in which a learned potential only chooses the next point. Each energy is then a single point with a search for lower electronic states, magnetic ones included. The values in HSE06-D3(BJ), optB88-vdW and rev-vdW-DF2 are such single points on r²SCAN+rVV10's structures, and not those methods' own minima or saddles. ωB97M-V was run only where r²SCAN+rVV10 gives the slab a gap of over 1.2 eV in all the states concerned.", "search_for_poses": "The bound state is the lowest unreacted one that the searches for reactions met, so only places near the reacting sites were tried.", "search_for_reactions": "The sorts of reaction were chosen by rule, from the molecule's groups and the face's sites. Each was searched with the potential PET-MAD (PET-MAD-S 1.6, learned from r²SCAN without spin), with D3(BJ) added, from many docked starts at a few sites of each kind, by climbing from half-made bonds and by driving them. DFT followed the likeliest paths of the likeliest sorts, going by their tops and by how firmly their products are held. A product is its own path's, and a lower one may lie at another site. A saddle has a negative curvature in DFT, and was followed down on both sides. No barrier was searched for between the gas, the bound state and a path's own start. A lower path, or another reaction altogether, may exist.", "warnings": "The optimiser's points go through the program's interface for dynamics, which can warn of a trajectory's energy whenever the search jumps to an unrelated structure. A real change of electronic state at a given structure shows against its single point, and is then listed as a doubt.", "states": "All of these are r²SCAN+rVV10's, unless a key names another method. An atom's number is its place in the cell, and a bonded neighbour is any atom within about 1.3 times the sum of the covalent radii, which at a saddle can be a mere contact. Energies count from the surface before the step, with any arriving gas far away. An imaginary wavenumber is from DFT's curvature along a direction that the optimiser's model gave, so its size is a lower limit. A slab's gap and edges are those of the whole thin slab at its k-points, surface states and underside included, so they aren't the material's own. Where a molecule has no bound empty level, its LUMO is a state of its box. The dipole is the whole cell's, and is positive where its positive end is on top. Lists of vibrations hold the other atoms still, and so can give a smaller imaginary one. Positions are those of the molecule and the atoms that hold it, with the vacuum along +z."}, "known_errors": ["This method's transition states missed our check against measurements: r²SCAN+rVV10 put 18 of 19, mostly of small molecules on silicon and metals, lower against the gas than experiments do, and was off by 0.38 eV on average (76% of their mean size, or 3.7 decades in a rate at 250 °C), and rev-vdW-DF2 by 0.30 eV (59%). A second check judged r²SCAN+rVV10's mean errors by pass marks that we fixed beforehand. Its measurements are mostly of small molecules, and its desorptions mostly of weakly bound ones, near 200 K. The 55 free-energy barriers to desorption from metals were 22% off, mostly too high, which passes, but is no better than guessing one value for all (rev-vdW-DF2 was 30% off, mostly too low, and misses). Without Au and Ag r²SCAN+rVV10's error is 32%, which would miss. The 31 on bare oxides and graphite were 18% off, which passes (rev-vdW-DF2 was 29% off, and misses). The 20 prefactors of desorption were 1.5 decades off, mostly too high, which only just passes, but is no better than guessing one value for all. The 16 free-energy barriers to a first reaction on metals were 26% off, mostly too low, which misses (rev-vdW-DF2 was 26% off, mostly too low, and misses). The 14 free-energy barriers to a layer's decomposition on metals were 51% off, mostly too high, which misses, and is no better than guessing one value for all (rev-vdW-DF2 was 50% off, and misses). The worst was four times too high, in a perfect layer that left its fragments no free site, and 3 more layers gave no value. The 10 chances that a precursor reacts at a collision were 4.2 decades off, too high in 8, which misses, and is no better than guessing one value for all (rev-vdW-DF2 was 4.0 decades off, too high in 8, and misses). About half of those references are our estimates from the dose that saturates a face, whereas the calculation is for its best site. The 12 chances that H₂ or CH₄ reacts at a collision with a metal were 1.6 decades off, too high in 12, which passes (rev-vdW-DF2 was 1.0 decades off, too high in 10, and passes). The 43 full layers' densities were 27% off, which misses. On metals the outcome was right for 42 of 43 molecules that react on heating, and 18 of 27 that leave whole, which misses. Another 5 of its slowest cases hadn't ended. No rate was checked for a precursor of Mo, Ru or Hf, on a native oxide, or for any precursor on a layer.", "Outside the rates, energies are electronic ones, extrapolated to no smearing, with no zero-point, thermal or entropy terms and no spin–orbit coupling. They hold for this slab and coverage, and the slab's size wasn't varied for this case.", "The layer is one small, perfect patch, and its neighbours' rearranging adds noise to every energy. A molecule beside a gap, a step or an earlier loss may go much sooner. One that has made further bonds to the face or to its neighbours, which this layer leaves out, may go much later.", "These are calculated steps on ideal slabs, and no forecast of whether or where a film grows, even where the methods agree. A rule that we built on such steps called 22 of 50 published cases of selective deposition rightly (44%), where always saying “no selectivity” gets 25."], "doubts": ["Some of these results are doubtful; see the notes after them."], "binding": {"value": {"quantity": "adsorption energy, which is negative where it binds. With its sign turned it's the barrier to desorption, if none lies in the way of adsorption", "eV": {"r²SCAN+rVV10": -0.15, "HSE06-D3(BJ)": -0.17, "optB88-vdW": -0.19, "rev-vdW-DF2": -0.14}, "agreement": "The slab's 4 methods with dispersion agree on the sign, and span 0.05 eV, or 33% of r²SCAN+rVV10's value."}, "held_by": "no bond or hydrogen bond, going by distances", "shortest_distances_Å": {"its H to the face's Ti": 3.31}, "states": {"the surface alone": {"bonded_neighbours_Å": {"Ti7": "O17 1.78, O59 1.81, O45 1.81, O100 1.82"}, "bader_charges_e": {"Ti7": 2.27}, "gap_eV": {"r²SCAN+rVV10": 1.13, "HSE06-D3(BJ)": 1.91}, "band_edges_from_the_vacuum_eV": {"r²SCAN+rVV10": {"highest_filled": -5.12, "lowest_empty": -3.99}, "HSE06-D3(BJ)": {"highest_filled": -5.51, "lowest_empty": -3.6}}, "dipole_e_Å": 0.78}, "the free molecule": {"bonded_neighbours_Å": {"H162": "H163 0.74", "H163": "H162 0.74"}, "bader_charges_e": {"H162": 0.0, "H163": 0.0}, "homo_lumo_gap_eV": {"r²SCAN+rVV10": 10.91, "HSE06-D3(BJ)": 11.49}}, "the bound molecule": {"bonded_neighbours_Å": {"Ti7": "O17 1.78, O45 1.81, O59 1.81, O100 1.82", "H162": "H163 0.75", "H163": "H162 0.75"}, "bader_charges_e": {"Ti7": 2.28, "H162": 0.0, "H163": 0.0, "sum over the atoms from the gas": 0.0}, "gap_eV": {"r²SCAN+rVV10": 1.16, "HSE06-D3(BJ)": 1.94}, "dipole_e_Å": 0.8}}, "vibrations": {"method": "r²SCAN+rVV10, harmonic, with imaginary wavenumbers written as negative", "moving_atoms": "H2", "zero_point_energy_less_the_reactants_eV": 0.06, "wavenumbers_per_cm": [4348, 298, 255, 228, 188, 111]}, "positions_Å": "Ti7 -4.35 11.34 12.73; O17 -4.40 12.91 13.57; O45 -5.59 10.31 13.56; O59 -2.71 10.58 12.72; O100 -4.72 11.58 10.96; H162 -3.16 11.45 15.82; H163 -2.68 10.90 15.65"}, "reactions": [{"sort": "the group's replacement by the co-reactant", "equation": "C₆H₆N* + H₂ → aniline + H*", "reacting_bonds": {"where_the_path's_search_began": "at a Ti atom bonded to one N and three O, for the first molecule that was tried", "bonds_to_form": ["H163–N123", "H162–Ti67"], "bonds_to_break": ["H162–H163"], "bonds_free_to_break_or_stay": ["N123–Ti67"]}, "outcome": "One saddle was found on the path.", "values": [{"quantity": "barrier, from the bound molecule to the highest saddle", "eV": {"r²SCAN+rVV10": 1.13, "HSE06-D3(BJ)": 1.15, "optB88-vdW": 1.2, "rev-vdW-DF2": 1.17}, "agreement": "The slab's 4 methods with dispersion span 0.07 eV, or 6% of r²SCAN+rVV10's value."}, {"quantity": "energy of the highest saddle, from the reactants apart", "eV": {"r²SCAN+rVV10": 0.98, "HSE06-D3(BJ)": 0.98, "optB88-vdW": 1.01, "rev-vdW-DF2": 1.03}, "agreement": "The slab's 4 methods with dispersion agree on the sign, and span 0.05 eV, or 5% of r²SCAN+rVV10's value."}, {"quantity": "reaction energy with all the products on the surface, from the reactants apart", "eV": {"r²SCAN+rVV10": 0.25, "HSE06-D3(BJ)": 0.18, "optB88-vdW": 0.29, "rev-vdW-DF2": 0.32}, "agreement": "The slab's 4 methods with dispersion agree on the sign, and span 0.14 eV, or 56% of r²SCAN+rVV10's value."}, {"quantity": "reaction energy with the by-product in the gas, from the reactants apart", "eV": {"r²SCAN+rVV10": 1.46, "HSE06-D3(BJ)": 1.47, "optB88-vdW": 1.61, "rev-vdW-DF2": 1.38}, "agreement": "The slab's 4 methods with dispersion agree on the sign, and span 0.23 eV, or 16% of r²SCAN+rVV10's value."}, {"quantity": "desorption energy of the by-product, which includes the surface's relaxation afterwards, with no barrier searched for", "eV": {"r²SCAN+rVV10": 1.21, "HSE06-D3(BJ)": 1.29, "optB88-vdW": 1.32, "rev-vdW-DF2": 1.06}, "agreement": "The slab's 4 methods with dispersion agree on the sign, and span 0.26 eV, or 21% of r²SCAN+rVV10's value."}], "states": [{"state": "the path's start", "is": "a minimum", "energy_eV": 0.02, "lengths_Å": {"H163–N123": 2.91, "H162–Ti67": 4.38, "H162–H163": 0.74, "N123–Ti67": 1.91}}, {"state": "the saddle", "is": "a saddle", "energy_eV": 0.98, "lengths_Å": {"H163–N123": 1.37, "H162–Ti67": 1.94, "H162–H163": 0.99, "N123–Ti67": 2.09}, "angles_deg": {"H162–H163–N123": 151, "Ti67–N123–H163": 64, "H163–H162–Ti67": 75, "N123–Ti67–H162": 69}, "imaginary_wavenumber_per_cm": 1220, "bonded_neighbours_Å": {"Ti67": "O38 1.78, O74 1.85, O24 1.89, H163 1.94, H162 1.94, N123 2.09", "N123": "H130 1.01, C124 1.40, Ti67 2.09", "H162": "H163 0.99, Ti67 1.94", "H163": "H162 0.99, Ti67 1.94"}, "bader_charges_e": {"Ti67": 2.24, "N123": -1.26, "H162": -0.38, "H163": 0.31}, "gap_eV": {"r²SCAN+rVV10": 1.09, "HSE06-D3(BJ)": 1.86}, "dipole_e_Å": 0.83}, {"state": "the path's end", "is": "a minimum", "energy_eV": 0.25, "lengths_Å": {"H163–N123": 1.02, "H162–Ti67": 1.73, "H162–H163": 2.26, "N123–Ti67": 2.31}, "bonded_neighbours_Å": {"Ti67": "H162 1.73, O38 1.79, O24 1.86, O74 1.90, N123 2.31", "N123": "H163 1.02, H130 1.02, C124 1.43, Ti67 2.31", "H162": "Ti67 1.73", "H163": "N123 1.02"}, "bader_charges_e": {"Ti67": 2.18, "N123": -1.16, "H162": -0.47, "H163": 0.42}, "gap_eV": {"r²SCAN+rVV10": 1.13, "HSE06-D3(BJ)": 1.91}, "dipole_e_Å": 0.94}, {"state": "the surface after the step", "is": "a minimum", "lengths_Å": {"H162–Ti67": 1.71}, "bonded_neighbours_Å": {"Ti67": "H162 1.71, O38 1.81, O74 1.83, O24 1.83", "H162": "Ti67 1.71"}, "bader_charges_e": {"Ti67": 2.16, "H162": -0.47}, "gap_eV": {"r²SCAN+rVV10": 1.08, "HSE06-D3(BJ)": 1.85}, "band_edges_from_the_vacuum_eV": {"r²SCAN+rVV10": {"highest_filled": -5.18, "lowest_empty": -4.1}, "HSE06-D3(BJ)": {"highest_filled": -5.54, "lowest_empty": -3.69}}, "dipole_e_Å": 0.68}, {"state": "the leaving gas", "is": "a molecule of C₆H₇N", "lengths_Å": {"H163–N123": 1.01}, "bonded_neighbours_Å": {"N123": "H163 1.01, H130 1.01, C124 1.39", "H163": "N123 1.01"}, "bader_charges_e": {"N123": -1.15, "H163": 0.39}, "homo_lumo_gap_eV": {"r²SCAN+rVV10": 4.29, "HSE06-D3(BJ)": 5.05}}], "vibrations_at_its_top": {"method": "r²SCAN+rVV10, harmonic, with imaginary wavenumbers written as negative", "moving_atoms": "C6H8NTi", "zero_point_energy_less_the_reactants_eV": 0.11, "wavenumbers_per_cm": [3523, 3189, 3170, 3169, 3156, 3153, 1776, 1757, 1627, 1610, 1514, 1483, 1463, 1367, 1350, 1255, 1191, 1182, 1176, 1094, 1046, 1017, 1003, 980, 957, 913, 848, 842, 776, 717, 636, 613, 569, 529, 460, 435, 421, 379, 352, 321, 289, 181, 116, 95, 80, 73, 42, -1223]}, "positions_Å": {"the saddle": "O24 6.67 7.93 15.65; O38 4.03 8.88 16.46; Ti67 4.93 7.38 16.15; O74 4.35 6.80 14.49; N123 3.83 6.00 17.26; C124 2.51 6.16 17.71; C125 2.22 7.05 18.76; C126 0.93 7.12 19.26; C127 -0.09 6.32 18.74; C128 0.19 5.48 17.67; C129 1.48 5.41 17.15; H130 4.05 5.04 17.01; H131 3.01 7.65 19.19; H132 0.72 7.79 20.09; H133 -1.09 6.38 19.14; H134 -0.59 4.87 17.24; H135 1.69 4.76 16.31; H162 5.74 7.08 17.89; H163 4.91 6.53 17.90", "the surface after the step": "O24 6.75 7.95 15.69; O38 4.11 8.92 16.38; Ti67 5.04 7.41 16.06; O74 4.21 6.72 14.58; H162 4.85 6.65 17.57"}}], "rates": {"about": "Rates are by transition-state theory, from each named method's energies on r²SCAN+rVV10's structures, with a value for each temperature. The spread is the range of the methods' logarithms. rev-vdW-DF2 and optB88-vdW are close kin, so their agreement shows little. Gases are ideal, with their translation, rigid rotation, symmetry number and spin. Calculated vibrations are r²SCAN+rVV10's harmonic ones, of the whole molecule and of the surface's light atoms that it engages. A small imaginary one counts as real, and any under 50 cm⁻¹ is raised to that. Every site is taken to cover 0.2 nm², to match the calculated one, to ignore its neighbours and to trap each molecule that strikes it while it's empty. Desorption follows from that by detailed balance. “At once” marks a constant over kT/h, about 10¹³ s⁻¹, where this theory fails and no spread is given. A reaction's rate is how fast an unreacted site is converted for good, if that were its only reaction. A layer's group that leaves as a molecule counts as lost only once it's in the gas. The rate includes the wait for a molecule, so it can't exceed the collisions, and methods that all reach that limit may still differ on the barrier. Tunnelling, other conformers and a weakly bound molecule's free gliding are left out, so the spread isn't the whole error. These are single steps on an ideal face, and not rates of growth.", "celsius": [150, 250, 350, 450], "gas_pressure_Pa": 10, "log10_collisions_with_a_site_per_second": [5.3, 5.2, 5.2, 5.1], "the_whole_molecule": {"vibrations": "calculated", "entropy_of_adsorption_J_per_mol_K_at_250_C_and_1_bar": -81, "desorption": {"log10_prefactor_per_second_at_250_C": 13.2, "arrhenius_activation_energy_eV_at_250_C": {"r²SCAN+rVV10": 0.06, "rev-vdW-DF2": 0.05, "optB88-vdW": 0.1, "HSE06-D3(BJ)": 0.08}, "log10_rate_constant_per_second": {"r²SCAN+rVV10": [12.5, 12.6, 12.7, 12.8], "rev-vdW-DF2": [12.6, 12.7, 12.8, 12.8], "optB88-vdW": [12.0, 12.3, 12.4, 12.5], "HSE06-D3(BJ)": [12.3, 12.5, 12.6, 12.6], "spread": [0.6, 0.4, 0.4, 0.3]}}, "log10_share_of_sites_taken_if_it_did_not_react": {"r²SCAN+rVV10": [-7.2, -7.4, -7.5, -7.6], "rev-vdW-DF2": [-7.4, -7.5, -7.6, -7.7], "optB88-vdW": [-6.8, -7.1, -7.2, -7.4], "HSE06-D3(BJ)": [-7.0, -7.3, -7.4, -7.5], "spread": [0.6, 0.4, 0.4, 0.3]}}, "reactions": [{"equation": "C₆H₆N* + H₂ → aniline + H*", "vibrations": "calculated", "over_its_transition_state_from_the_bound_molecule": {"log10_prefactor_per_second_at_250_C": 10.5, "arrhenius_activation_energy_eV_at_250_C": {"r²SCAN+rVV10": 1.1, "rev-vdW-DF2": 1.14, "optB88-vdW": 1.18, "HSE06-D3(BJ)": 1.12}, "log10_rate_constant_per_second": {"r²SCAN+rVV10": [-2.7, -0.2, 1.5, 2.7], "rev-vdW-DF2": [-3.2, -0.5, 1.2, 2.5], "optB88-vdW": [-3.6, -0.9, 0.9, 2.2], "HSE06-D3(BJ)": [-2.9, -0.3, 1.4, 2.6], "spread": [0.9, 0.7, 0.6, 0.5]}}, "log10_reverse_rate_constant_per_second": {"r²SCAN+rVV10": [6.0, 7.3, 8.3, 8.9], "rev-vdW-DF2": [6.2, 7.5, 8.4, 9.1], "optB88-vdW": [6.0, 7.4, 8.3, 9.0], "HSE06-D3(BJ)": [5.2, 6.7, 7.7, 8.5], "spread": [1.0, 0.8, 0.7, 0.6]}, "desorption_of_its_by_product": {"log10_prefactor_per_second_at_250_C": 17.9, "arrhenius_activation_energy_eV_at_250_C": {"r²SCAN+rVV10": 1.08, "rev-vdW-DF2": 0.93, "optB88-vdW": 1.19, "HSE06-D3(BJ)": 1.16}, "log10_rate_constant_per_second": {"r²SCAN+rVV10": [5.0, 7.5, 9.2, 10.4], "rev-vdW-DF2": [6.8, 9.0, 10.4, 11.4], "optB88-vdW": [3.8, 6.5, 8.3, 9.6], "HSE06-D3(BJ)": [4.1, 6.8, 8.5, 9.8], "spread": [3.0, 2.5, 2.1, 1.8]}}, "log10_chance_that_a_colliding_molecule_reacts_before_it_leaves": {"r²SCAN+rVV10": [-16.2, -13.0, -11.2, -10.0], "rev-vdW-DF2": [-15.9, -13.3, -11.6, -10.4], "optB88-vdW": [-17.9, -14.1, -11.8, -10.3], "HSE06-D3(BJ)": [-16.3, -13.1, -11.2, -10.0], "spread": [2.0, 1.1, 0.6, 0.4]}, "log10_rate_per_site_per_second": {"r²SCAN+rVV10": [-10.9, -7.8, -6.1, -4.9], "rev-vdW-DF2": [-10.6, -8.1, -6.4, -5.2], "optB88-vdW": [-12.6, -8.9, -6.6, -5.2], "HSE06-D3(BJ)": [-11.0, -7.8, -6.1, -4.9], "spread": [2.0, 1.1, 0.5, 0.3]}}]}, "notes_on_the_results": {"doubts": ["This is one patch of 1.5 nm² of one glass, whose sites differ from each other and from other patches'. It has a hollow about 5 Å deep. In r²SCAN+rVV10 its three water molecules gain 1.35, 1.05 and 0.44 eV in turn, so the last is too weakly bound to stay even in moist air, and the second would probably desorb in a hot, dry reactor.", "The layer is crowded, in that its weakest molecule gains 0.3 eV less than a lone one in r²SCAN+rVV10. Any one molecule's loss can relieve that, so a fast loss may only thin the layer."]}, "run_times": ["r²SCAN+rVV10 relaxation, with the learned potential PET-MAD choosing the steps, 5 runs (149 to 163 atoms): 111 to 166 s each on 16 vCPUs (AMD EPYC, Intel Xeon).", "r²SCAN+rVV10 single point, with a search for lower electronic states, 8 runs (149 to 163 atoms): 246 to 457 s each on 16 vCPUs (AMD EPYC, Intel Xeon).", "r²SCAN+rVV10 relaxation of a molecule in the DFT code, with the learned potential PET-MAD choosing the steps, 2 runs (2 to 14 atoms): 13 to 89 s each on 8 vCPUs (AMD EPYC, Intel Xeon).", "r²SCAN+rVV10 single point of a molecule in the DFT code, with a search for lower electronic states, 2 runs (2 to 14 atoms): 18 to 157 s each on 8 vCPUs (AMD EPYC, Intel Xeon).", "search for the step's paths with the learned potential PET-MAD and D3(BJ) (163 atoms): 6,274 s on 32 vCPUs (AMD EPYC).", "r²SCAN+rVV10 search for saddles and their ends in the DFT code, with the learned potential PET-MAD choosing the steps (163 atoms): 1,430 s on 16 vCPUs (AMD EPYC).", "anneals by molecular dynamics, and relaxations with a learned potential, and not DFT (149 atoms): 64 s on one shared H100.", "rev-vdW-DF2 single point of a molecule in the DFT code, with a search for lower electronic states, 2 runs (2 to 14 atoms): 10 to 46 s each on 8 vCPUs (AMD EPYC).", "optB88-vdW single point of a molecule in the DFT code, with a search for lower electronic states, 2 runs (2 to 14 atoms): 10 to 45 s each on 8 vCPUs (AMD EPYC).", "HSE06-D3(BJ) single point of a molecule in the DFT code, with a search for lower electronic states, 2 runs (2 to 14 atoms): 9 to 35 s each on 8 vCPUs (AMD EPYC).", "rev-vdW-DF2 single point, with a search for lower electronic states (161 atoms): 157 s on 16 vCPUs (Intel Xeon).", "optB88-vdW single point, with a search for lower electronic states (161 atoms): 79 s on 16 vCPUs (AMD EPYC).", "HSE06-D3(BJ) single point, with a search for lower electronic states (161 atoms): 24 s on one H200.", "rev-vdW-DF2 single points on 4 structures in the DFT code, with a search for lower electronic states (163 atoms): 388 s on 16 vCPUs (AMD EPYC).", "optB88-vdW single points on 4 structures in the DFT code, with a search for lower electronic states (163 atoms): 351 s on 16 vCPUs (AMD EPYC).", "HSE06-D3(BJ) single points on 4 structures in the DFT code, with a search for lower electronic states (163 atoms): 105 s on one H200.", "r²SCAN+rVV10 force constants by finite differences in the DFT code, 8 runs (149 to 163 atoms): 129 to 2,175 s each on 16 vCPUs (AMD EPYC).", "r²SCAN+rVV10 force constants by finite differences in the DFT code, 2 runs (2 to 14 atoms): 25 to 1,110 s each on 8 vCPUs (AMD EPYC, Intel Xeon)."]}